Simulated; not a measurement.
{"material": "amorphous Hf₇₂Ti₂₈ oxide", "nominal_atomic_percent": {"Hf": 24.0, "O": 66.67, "Ti": 9.33}, "how_its_cells_were_made": "The learned potential PET-MAD-S 1.6 cooled 6 melts of about 100 atoms (starting temperature 4200 to 4500 K) at 93 to 99 K/ps, with its pressure corrected to DFT's, to 45% of their starting temperature, and then to 300 K in a few ps. VASP, in r²SCAN+rVV10 without spin, then relaxed each glass's atoms and volume at 0 K. Springs kept the hot anions from pairing. So fast a quench leaves more disorder than a real glass has, and the composition may really crystallise or unmix.", "cell": "Number 6 of 6. One cell's values scatter about the glass's.", "atoms_in_the_cell": {"Hf": 24, "O": 66, "Ti": 9}, "structure": {"method": "A learned potential's quench, last relaxed in r²SCAN+rVV10 by our DFT code.", "cubic_cell_side_angstrom": 10.532, "positions_angstrom": {"Hf": [[1.78, 10.36, 0.14], [3.89, 5.56, 3.5], [1.74, 8.51, 3.58], [9.99, 7.08, 9.37], [4.37, 10.47, 8.72], [6.45, 0.68, 1.75], [1.66, 1.87, 7.9], [3.89, 7.9, 1.0], [8.47, 3.19, 2.67], [7.11, 4.44, 5.96], [7.49, 1.6, 7.77], [4.75, 2.34, 3.92], [9.6, 1.84, 10.35], [0.56, 0.86, 2.92], [10.06, 4.4, 7.96], [7.0, 6.64, 1.36], [3.51, 2.56, 0.96], [9.55, 8.83, 1.36], [1.46, 3.99, 4.96], [9.37, 1.96, 5.39], [7.13, 9.33, 9.7], [4.2, 4.23, 6.73], [0.46, 5.02, 1.48], [1.61, 6.87, 6.54]], "O": [[3.71, 6.51, 10.12], [6.58, 8.57, 6.03], [4.11, 9.3, 7.0], [6.57, 2.28, 3.13], [7.81, 2.09, 0.98], [1.79, 4.75, 3.08], [9.29, 0.64, 6.99], [5.66, 0.12, 10.41], [8.05, 3.07, 9.28], [8.31, 3.52, 4.62], [5.95, 3.09, 7.09], [7.85, 9.86, 1.07], [10.5, 9.33, 3.08], [2.91, 7.11, 2.66], [4.03, 3.7, 2.58], [3.27, 9.19, 9.87], [1.28, 0.08, 6.82], [6.57, 5.58, 10.05], [0.28, 2.95, 9.15], [7.34, 1.14, 5.67], [0.15, 8.92, 10.05], [2.45, 3.81, 7.78], [9.63, 5.11, 3.06], [2.26, 4.25, 0.3], [7.41, 4.61, 1.63], [3.53, 6.59, 7.44], [0.64, 7.01, 4.43], [8.9, 6.14, 7.82], [0.5, 2.46, 4.1], [2.42, 9.29, 1.72], [3.48, 1.14, 7.29], [5.35, 2.88, 0.1], [5.9, 5.88, 7.04], [0.22, 7.0, 1.19], [0.46, 2.75, 6.52], [1.89, 1.47, 1.5], [8.38, 7.49, 2.66], [4.45, 1.19, 2.19], [8.05, 6.12, 5.26], [9.21, 8.29, 5.44], [10.13, 3.1, 1.42], [5.84, 8.21, 0.66], [3.2, 2.92, 5.29], [2.9, 5.42, 5.38], [9.1, 1.24, 3.45], [5.39, 4.28, 4.81], [8.58, 3.33, 6.95], [10.32, 0.3, 1.05], [3.03, 1.3, 9.76], [2.46, 8.45, 5.48], [8.44, 0.48, 9.32], [5.19, 6.31, 2.11], [6.25, 0.09, 7.98], [0.56, 0.6, 9.14], [4.45, 4.58, 8.77], [0.38, 5.23, 6.23], [2.02, 0.03, 4.15], [5.8, 8.03, 8.6], [8.61, 8.71, 8.18], [1.19, 5.98, 8.55], [4.75, 7.08, 4.78], [0.48, 8.2, 7.59], [8.32, 7.63, 10.51], [6.53, 10.01, 3.42], [9.92, 5.17, 10.07], [4.62, 0.5, 4.99]], "Ti": [[10.21, 9.87, 7.99], [5.3, 6.3, 8.95], [4.87, 7.61, 6.41], [8.15, 7.63, 6.6], [6.31, 10.25, 5.13], [2.69, 5.09, 9.27], [2.9, 10.35, 5.89], [9.36, 6.72, 4.06], [6.89, 3.71, 0.03]]}}, "density": {"method": "The volume that VASP's r²SCAN+rVV10 gave after the learned potential's quench.", "known_error": "It was 4% from the measured density (root mean square) in 45 oxide glasses and dense films.", "g_per_cm3": 8.2}, "thermal_conductivity": {"method": "Calculated by the harmonic theory of Allen and Feldman, in r²SCAN+rVV10 without spin, by our plane-wave PAW DFT code. That relaxed the cell's atoms again at its volume, to 0.003 eV/Å, and found its force constants by perturbation theory, at 500 eV and Γ. They were interpolated to 4×4×4 wavevectors, with the long-ranged forces of the Born charges. A mode's diffusivity sums its couplings to the others by the heat flux, and we gave that sum's delta function a Gaussian's standard deviation of 1.2 meV, which is four spacings of the lower half of the modes. The modes have Bose–Einstein statistics, and the structure is frozen at every temperature. Anharmonicity, the long free paths of sound waves, any electrons' heat and a film's interfaces are left out.", "known_error": "It usually reads low, and it failed its check on films. For about 55 bulk oxide glasses at room temperature, it gave a median 0.8 of the measured value, and 0.65 to 1.1 for eight in ten. About a quarter of those were measured as diffusivities, which we multiplied by our own heat capacities. For 19 oxide and nitride films the median was 0.8 too, but that range was 0.5 to 1.6, and it predicted the changes between one laboratory's films no better than assuming none. In–Zn and In–Ga–Zn oxides read 0.45 to 0.75, and no oxide of Hf or Zr could be checked. Other temperatures are nearly unchecked, and the cold values can be much lower still, as Si₃N₄'s was at 100 K.", "at_300_k_w_per_m_k": 0.939, "along_x_y_and_z_at_300_k_w_per_m_k": [0.924, 0.914, 0.979], "by_temperature_w_per_m_k": {"100 K": 0.432, "150 K": 0.615, "200 K": 0.758, "250 K": 0.863, "300 K": 0.939, "400 K": 1.04, "500 K": 1.09, "600 K": 1.12}}, "dielectric_response": {"method": "Perturbation theory in r²SCAN+rVV10 by our DFT code, on a shifted 2×2×2 mesh, with the ions' part from the harmonic modes at Γ. One soft mode can dominate that part in a cell.", "known_error": "These weren't themselves checked against measurements. In 356 oxide cells both constants were a median 2% above those of a method in VASP, whose static constant erred by about 25% against measured oxides. That one was 1.6 to 1.8 times too high for five of nine films with much La or Zr, and only 0.4 to 0.6 of the four highest measured constants, those of Nb₂O₅, SrTa₂O₆, LaLuO₃ and a bismuth borate.", "electronic_dielectric_constant": 4.76, "static_dielectric_constant": 22.9, "mean_born_charges_e": {"Hf": 5.15, "O": -2.53, "Ti": 4.79}}, "run_times": ["r²SCAN+rVV10 relaxation, perturbation theory with a field and Allen–Feldman sums in our DFT code (99 atoms): 784 s on 16 vCPUs (AMD EPYC)."]}